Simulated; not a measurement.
{"formula": "BaLaCu2As2", "space_group": "P-3m1", "property": "Bader charges", "method": {"name": "r²SCAN, with Bader's analysis of the density", "program": "our DFT code", "known_error": "In our tests on over 100 crystals, our DFT code's and VASP's mean charges of an element differed by 0.01 e in the median, and by about 0.3 e at most, in perchlorates, where our DFT code's match a calculation with all the electrons."}, "notes": ["A Bader charge is not an oxidation state: in a salt it's usually smaller, and in an alloy it also counts how the atoms share the space.", "Our own script averages the atoms' charges, and gives any maximum of the density on a bond between two like atoms of a non-metal or metalloid to those atoms.", "Electrons between the atoms, as in an electride, count as an atom's unless the density has a maximum there."], "structure": {"cell": {"a": 4.224, "c": 9.02}, "sites": [["Ba", "1a", 0, 0, 0], ["La", "1b", 0, 0, 0.5], ["Cu", "2d", "1/3", "2/3", 0.2775], ["As", "2d", "1/3", "2/3", 0.7351]], "relaxed_in": "r²SCAN", "starting_structure": "a calculated one from the Alexandria database"}, "values": {"mean_charges_e": {"Ba": 1.27, "La": 1.53, "Cu": -0.2, "As": -1.2}, "mean_basin_volumes_Å3": {"Ba": 27.3, "La": 22.3, "Cu": 17.6, "As": 27.3}}, "ground_state": {"method": "r²SCAN", "program": "our DFT code", "energy_above_hull_meV_per_atom": 82, "magnetic_order": "none"}, "run_times": {"this_property": ["Our DFT code, r²SCAN single point with Bader charges (6 atoms, 882 k-points): 20 s on 4 vCPUs (AMD EPYC)."]}}